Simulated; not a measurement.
{"formula": "K5PaF9", "space_group": "Cmc2_1", "property": "relaxed structure and formation energy", "method": {"name": "r²SCAN", "program": "dft", "known_error": "On compounds of Pa to Cm in our tests, with or without rVV10, it missed over 50 measured formation enthalpies by 0.07 to 0.08 eV per atom and 147 volumes by 2.2% on average. Its competing phases and elements may have used any of our builds. Put on one zero, their energies agreed within 0.13 meV per atom in nine of ten, but about one magnetic run in fifty ended in another state."}, "notes": ["A learned potential took the relaxation's first steps, and DFT finished it. No distortion of lower symmetry was looked for, except any that an order of spins or orbitals brings, so the crystal may be unstable against one.", "The values with spin–orbit coupling rest on a further run, with no atom moved and the spins started along c. All the others leave it out. With Pa to Cm we haven't tested the coupling's effect on the formation energy against measurement, and it can differ much between functionals and between programs.", "The hull is built from a list of measured and predicted phases of these elements, in the same method. Most of those were relaxed by a learned potential and then loosely by DFT, which in a few left the potential's cell as it was.", "In our tests the cohesive energies of Th to Cm missed by up to 1 eV per atom.", "A label such as K1 counts that element's sites, in the structure's order.", "The formation energy is relative to bcc K, tetragonal Pa and F₂ molecules.", "Our list of phases has no other structure of this formula, so none was compared.", "Few compounds of Pa have been made, so a missing competing phase is likelier than usual.", "A partly filled 5f shell has several states in r²SCAN, and a calculation can end in one that is up to 0.1 eV per atom above the lowest, with another gap and another ranking of the magnetic orders.", "The moments on protactinium are the spins alone, without the orbital moment, which opposes the spin and is usually as large or larger. The real moments on protactinium, and their order, may be quite different, or they may vanish.", "Protactinium has no stable isotope, so this crystal is radioactive.", "With spin–orbit coupling a gap in r²SCAN is usually too narrow, so it needn't be nearer the real one than the gap without.", "r²SCAN can choose the wrong magnetic order, or give one to a crystal that really has none."], "caution": "Some of these results are doubtful; see the notes after them.", "values": {"formation_energy_eV_per_atom": -3.414, "energy_above_hull_meV_per_atom": 0, "cohesive_energy_eV_per_atom": 4.65, "band_gap_eV": 1.08, "gap_is_direct": true, "least_direct_gap_eV": 1.08, "density_g_per_cm3": 3.8, "volume_Å3_per_atom": 17.4, "magnetic_order": "ferromagnetic", "kind_of_order_is_decided_in_this_method": false, "net_moment_μB_per_formula_unit": 1.0, "formation_energy_with_spin_orbit_eV_per_atom": -3.413, "band_gap_with_spin_orbit_eV": 0.89, "dimensions_of_bonding": 3, "is_polar": true, "nearest_neighbours_Å": {"Pa–F": 2.27, "K–F": 2.59}, "neighbours": {"K1": "8 F (7 at 2.59 to 2.89 and 1 at 3.44 Å)", "K2 and K3": "8 F at 2.59 to 3.16 Å", "Pa": "8 F at 2.27 to 2.41 Å [PaF₈ triangular dodecahedron]", "F1": "6 K at 2.59 to 2.87 Å", "F2": "1 Pa at 2.39 Å and 5 K (2 at 2.62, 2 at 2.76 and 1 at 2.89 Å)", "F3": "1 Pa at 2.41 Å and 5 K (2 at 2.67, 2 at 2.77 and 1 at 3.44 Å)", "F4, F5 and F7": "1 Pa at 2.27 Å and 4 K at 2.63 to 3.07 Å", "F6": "1 Pa at 2.33 Å and 4 K at 2.59 to 3.16 Å"}, "shortest_distances_of_other_pairs_Å": {"K–K": 3.48, "K–Pa": 3.75}, "lowest_mixture_of_other_formulas": [{"formula": "K2PaF6", "space_group": "Immm", "share_of_atoms": 0.6, "formation_energy_eV_per_atom": -3.727, "structure_is_by_analogy": true}, {"formula": "KF", "space_group": "Fm-3m", "share_of_atoms": 0.4, "formation_energy_eV_per_atom": -2.929, "structure_is_from": "the Materials Project"}], "energy_above_that_mixture_meV_per_atom": -6}, "structure": {"cell": {"a": 7.843, "b": 12.7, "c": 10.479}, "sites": [["K", "4a", 0, 0.0761, 0], ["K", "8b", 0.241, 0.141, 0.344], ["K", "8b", 0.2514, 0.1019, 0.6915], ["Pa", "4a", 0, 0.3381, 0.544], ["F", "4a", 0, 0.0204, 0.2528], ["F", "4a", 0, 0.1509, 0.5172], ["F", "4a", 0, 0.2485, 0.7466], ["F", "4a", 0, 0.3021, 0.3323], ["F", "4a", 0, 0.4549, 0.708], ["F", "8b", 0.1805, 0.4719, 0.4748], ["F", "8b", 0.2264, 0.2183, 0.0661]], "relaxed_in": "r²SCAN", "before_relaxation": {"source": "a guess, made by putting other elements into another crystal's structure, and relaxing or resizing it with learned potentials", "space_group": "Cmc2_1", "cell": {"a": 7.812, "b": 12.713, "c": 10.54}, "sites": [["K", "4a", 0, 0.0753, 0], ["K", "8b", 0.2422, 0.1407, 0.3391], ["K", "8b", 0.2489, 0.1045, 0.687], ["Pa", "4a", 0, 0.3405, 0.5374], ["F", "4a", 0, 0.0198, 0.2492], ["F", "4a", 0, 0.1506, 0.5117], ["F", "4a", 0, 0.2515, 0.7404], ["F", "4a", 0, 0.3014, 0.3278], ["F", "4a", 0, 0.4585, 0.6985], ["F", "8b", 0.1811, 0.4707, 0.4672], ["F", "8b", 0.2276, 0.2175, 0.063]]}}, "notes_on_the_results": {"notes": ["The lowest orders that were compared lie within 1 meV per magnetic atom of each other, so in this method the crystal would order only below about 10 K, if at all, unless other pairs of spins couple more strongly.", "The relaxed crystal is itself among the listed phases, one built by analogy with a form of K₅ThF₉.", "The magnetic order is undecided, since the lowest states are too close to rank with confidence.", "The band gap is direct, at the zone-boundary point k = (0, 1, 0). Both edges of the gap belong to the majority spin. The valence bands are as high at Γ, to within 0.01 eV. r²SCAN puts the filled 5f levels of protactinium too high and the empty ones too low, so the real gap may be much wider than r²SCAN's, as it was by 1.5 to 2 eV in our tests of three dioxides. Here k is in the reciprocal axes of the conventional cell."]}, "run_times": {"relaxation_and_ground_state": ["The learned potential PET-MAD, first guess at the structure, which DFT may not use (30 atoms): 9 s on 4 vCPUs (AMD EPYC).", "r²SCAN single point, 14 runs (spin-polarised): from 19 s (30 atoms, 32 k-points, light settings) to 73 s (30 atoms, 96 k-points) on 16 vCPUs, summing to 9.1 min.", "r²SCAN single point, 3 runs (30 atoms, light settings): from 43 s (3×3×3 k-mesh) to 86 s (24 k-points, spin-polarised) on 4 vCPUs (Intel Xeon), summing to 3.5 min.", "r²SCAN relaxation (30 atoms, 3×3×3 k-mesh, spin-polarised, 5 steps): 14 s on 16 vCPUs (AMD EPYC).", "r²SCAN single point with band energies, 3 runs (30 atoms, spin-polarised): from 16 s (16 k-points, bands at 11 k-points) to 77 s (96 k-points, bands at 39 k-points) on 16 vCPUs, summing to 2.0 min.", "r²SCAN+SOC single point with band energies, 2 runs (30 atoms, 16 k-points): 47 s (with a search for the band edges over many further k-points) and 75 s (bands at 11 k-points) on 16 vCPUs (Intel Xeon).", "Together these used 3.8 vCPU-hours."]}}